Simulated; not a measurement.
{"formula": "ScHfFeCo", "space_group": "P4mm", "property": "magnetocrystalline anisotropy and orbital moments", "method": {"name": "r²SCAN with spin–orbit coupling, in the projected form, by second variation, summed by tetrahedra", "program": "dft", "known_error": "On 20 ferromagnetic metals in our tests, given their measured structures and orders, it had the measured easy direction for 16 and the anisotropy constant within a factor of two for 10, but another order can reverse its sign. r²SCAN has no unique form for spins that can tilt. On 60 random magnets with small cells, in the DFT code but with smearing, older PAW data and coarser k-meshes, the spin–orbit part in its multicollinear form, which we trust less, differed from the projected form's by a median of 21%, and had the other sign for 6. In the projected form, second variation came within 10% of self-consistent runs for 56 of the 58 of those that had both."}, "notes": ["In the calculated order, spins are opposed in all of the Co–Fe pairs at 3.01 Å and in none of the Co–Co pairs at 3.14 Å. The real crystal's pattern can be another.", "With so heavy an element, second variation can be a third off a self-consistent result.", "The anisotropy is for 0 K, and includes the dipolar energy. We haven't tested the orbital moments against measurements.", "The remaining notes are on the crystal's structure and ground state.", "r²SCAN puts the magnetic metals Cr, Fe and Co too low in energy beside many of their compounds, so one that has been made can seem unstable, most of all where that element is among its competing phases.", "r²SCAN can give a metal moments that are too large, or that the real one lacks, and can choose the wrong order."], "structure": {"cell": {"a": 3.14, "c": 6.232}, "sites": [["Sc", "1a", 0, 0, 0], ["Hf", "1a", 0, 0, 0.4929], ["Fe", "1b", 0.5, 0.5, 0.2565], ["Co", "1b", 0.5, 0.5, 0.74]], "relaxed_in": "r²SCAN", "starting_structure": "a calculated one from the Alexandria database"}, "values": {"anisotropy_constant_MJ_per_m3": 0.83, "anisotropy_energy_meV_per_magnetic_atom": 0.16, "easy_axis": "c", "direction_is_clear_of_the_k_point_error": true, "orbital_moments_μB": {"spins along c": {"Sc": 0.002, "Hf": -0.003, "Fe": 0.003, "Co": 0.047}, "spins along a": {"Sc": -0.004, "Hf": -0.004, "Fe": 0.009, "Co": 0.044}}}, "ground_state": {"method": "r²SCAN", "program": "dft", "energy_above_hull_meV_per_atom": 93, "magnetic_order": "ferrimagnetic", "kind_of_order_is_decided_in_this_method": false}, "notes_on_the_results": {"notes": ["Spin–orbit coupling is added to the collinear state by second variation. In r²SCAN the spin moments within atomic spheres are Sc −0.05, Hf −0.03, Fe −0.65, Co 1.16 μB. The magnetic atoms are taken to be those of Fe and Co.", "The easy axis is c. Spins at right angles to it, along a, cost 0.160 meV per magnetic atom more, so K = 0.83 MJ/m³, to within about 0.15 from the k-points and how they are summed.", "In meV per magnetic atom, the energy along a less that along c is made of +0.154 from spin–orbit coupling in second variation with smearing, +0.011 from removing the smearing and −0.005 from the dipolar fields between the atoms (without a sample's shape). Half the change in each element's spin–orbit energy is Sc −0.007, Hf +0.116, Fe +0.014, Co +0.019. That splits what two elements cause together equally between them, and would add up to the first part if second order were exact.", "Orbital moments are means over a site's atoms, projected on orthogonalised (Löwdin) atomic orbitals, in second variation, and positive where parallel to the atom's spin.", "The dipolar part is summed over the spin density of the run without spin–orbit coupling. It leaves out each atom's field on itself, taking an atom to be all the points that lie nearest to it. With touching spheres as the atoms, it would be −0.004 meV per magnetic atom, in place of −0.005.", "In its projected form, r²SCAN sees the spin density only along the direction that is being tested, so a tilt of the spins away from that direction has no exchange field.", "The finest k-mesh has 15,552 points. The directions' energies are summed on it by tetrahedra, which have no smearing but converge more slowly with the k-mesh. The density, the spin and orbital moments and the elements' shares have a Gaussian smearing of 0.1 eV. The PAW data and the cutoff, of 561 eV, are the defaults of the DFT code."]}, "run_times": {"this_property": ["r²SCAN single point (4 atoms, 576 k-points, spin-polarised): 24 s on 4 vCPUs (Intel Xeon).", "NumPy and SciPy, dipolar sum over the spin density: 2 s on 4 vCPUs (Intel Xeon).", "r²SCAN single point with force-theorem magnetic anisotropy, continued from the converged state, 2 runs (4 atoms, 576 k-points, spin-polarised): 2.3 min (4,608-point k-mesh for the non-self-consistent bands) and 4.7 min (15,552-point k-mesh for the non-self-consistent bands) on 4 vCPUs (Intel Xeon).", "Together these used 30 vCPU-minutes."]}}